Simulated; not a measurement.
{"formula": "CsSn2(AsO4)3", "space_group": "R-3c", "property": "phonon spectrum", "method": {"name": "harmonic phonons by finite displacements in r²SCAN", "program": "Our DFT code for the forces and phonopy 4.13 for the interpolation, with our own scripts for the force constants and sums", "known_error": "In our tests of r²SCAN, 11 of 136 crystals with a measured structure had an imaginary mode, and in 7 crystals whose lowest mode was at 20i to 73i cm⁻¹, VASP's lay within 9 cm⁻¹ of it."}, "notes": ["The force constants are from frozen waves at 4 distinct wavevectors, on a superlattice that is at least 17 Å across.", "The LO–TO splitting is from Born charges and ε∞ found by perturbation theory in our DFT code with r²SCAN.", "The zone's boundary is listed only where a wave doubles the cell.", "The dispersion's lines are in the reciprocal axes of the conventional cell, and run from Γ up to the wave that doubles the primitive cell. A point with * is interpolated, which is least sure for the lowest branches, and can make a real mode imaginary. At ζ = 0 the longitudinal modes have their shift for that direction. Only the lowest and the highest modes are listed, and … stands for the rest.", "A negative frequency is an imaginary one.", "Wavevectors q are in the reciprocal axes of the conventional cell.", "The values leave out spin–orbit coupling.", "The remaining notes are on the crystal's structure and ground state.", "The gap in r²SCAN is typically 20 to 30% too narrow, by our tests."], "caution": "Some of these results are doubtful; see the notes after them.", "structure": {"cell": {"a": 8.7, "c": 25.483}, "sites": [["Cs", "6b", 0, 0, 0], ["Sn", "12c", 0, 0, 0.153], ["As", "18e", 0.2766, 0, 0.25], ["O", "36f", 0.0355, 0.1967, 0.8974], ["O", "36f", 0.0856, 0.2199, 0.1991]], "relaxed_in": "r²SCAN", "starting_structure": "a calculated one from the Materials Cloud three-dimensional crystals database, as copied in the data set Massive Atomic Diversity"}, "values": {"has_imaginary_modes": true, "most_imaginary_frequency_cm-1": -74, "most_imaginary_at": "Γ", "highest_frequency_cm-1": 1007, "optical_frequencies_at_gamma_cm-1": [-74, 26, 46, 46, 58, 58, 72, 72, 94, 105, 105, 107, 109, 109, 113, 113, 113, 142, 142, 144, 144, 148, 148, 148, 151, 153, 160, 164, 164, 165, 181, 181, 200, 201, 201, 207, 208, 208, 214, 216, 225, 225, 225, 255, 255, 293, 293, 295, 295, 298, 298, 302, 302, 315, 329, 334, 337, 337, 341, 346, 346, 348, 348, 357, 357, 370, 377, 377, 388, 410, 410, 414, 414, 425, 427, 466, 490, 490, 495, 495, 508, 804, 804, 807, 807, 845, 848, 848, 850, 850, 860, 884, 884, 885, 885, 891, 915, 940, 940, 941, 941, 970, 999, 1000, 1003], "frequencies_at_zone_boundary_cm-1": {"q = (0, 0, 3/2)": [-61, -61, 39, 39, 39, 39, 76, 76, 76, 76, 99, 99, 104, 104, 104, 104, 114, 114, 114, 114, 120, 120, 136, 136, 153, 153, 153, 153, 156, 156, 169, 169, 178, 178, 178, 178, 193, 193, 193, 193, 211, 211, 233, 233, 244, 244, 244, 244, 294, 294, 294, 294, 310, 310, 310, 310, 326, 326, 336, 336, 336, 336, 356, 356, 361, 361, 361, 361, 366, 366, 381, 381, 412, 412, 412, 412, 427, 427, 492, 492, 493, 493, 493, 493, 822, 822, 822, 822, 828, 828, 828, 828, 863, 863, 890, 890, 890, 890, 938, 938, 940, 940, 940, 940, 982, 982, 1007, 1007], "q = (1/2, 0, 1/2)": [-41, -41, 40, 40, 48, 48, 69, 69, 78, 78, 85, 85, 94, 94, 106, 106, 113, 113, 120, 120, 124, 124, 136, 136, 143, 143, 147, 147, 157, 157, 163, 163, 175, 175, 178, 178, 192, 192, 205, 205, 215, 215, 224, 224, 246, 246, 257, 257, 287, 287, 307, 307, 312, 312, 316, 316, 322, 322, 323, 323, 339, 339, 344, 344, 350, 350, 360, 360, 370, 370, 375, 375, 413, 413, 421, 421, 424, 424, 478, 478, 493, 493, 510, 510, 815, 815, 823, 823, 826, 826, 842, 842, 872, 872, 877, 877, 889, 889, 926, 926, 939, 939, 950, 950, 995, 995, 998, 998], "q = (0, 1/2, 1)": [-32, 9, 39, 40, 47, 48, 54, 56, 66, 73, 74, 82, 89, 94, 95, 99, 104, 114, 116, 118, 126, 129, 130, 130, 136, 144, 145, 150, 150, 165, 178, 179, 181, 184, 187, 190, 194, 207, 210, 212, 214, 221, 226, 227, 236, 238, 255, 262, 281, 289, 289, 293, 306, 306, 307, 311, 313, 326, 328, 330, 336, 337, 346, 346, 347, 364, 366, 369, 370, 374, 378, 380, 414, 415, 416, 421, 423, 425, 475, 481, 490, 498, 505, 510, 804, 811, 824, 838, 838, 845, 846, 848, 853, 857, 864, 874, 892, 897, 924, 932, 938, 941, 946, 949, 991, 994, 996, 1004]}, "dispersion_cm-1": {"(ζ, 0, 0)": {"ζ = 0": [-74, 0, 0, 0, 26, 46, 46, 58, 59, 72, 72, 94, 105, 105, 107, 109, 111, 113, 113, 113, "…", 970, 975, 999, 1000, 1003], "ζ = 3/4*": [-54, -42, 38, 38, 42, 44, 56, 70, 76, 82, 87, 92, 95, 98, 102, "…", 950, 984, 991, 1003, 1005], "ζ = 3/2": [-32, 9, 39, 40, 47, 48, 54, 56, 66, 73, 74, 82, 89, 94, 95, "…", 949, 991, 994, 996, 1004]}, "(ζ, ζ, 0)": {"ζ = 0": [-74, 0, 0, 0, 26, 46, 46, 58, 59, 72, 72, 94, 105, 105, 107, 109, 111, 113, 113, 113, "…", 970, 975, 999, 1000, 1003], "ζ = 1/3*": [-38, -32, 38, 39, 40, 52, 56, 63, 68, 81, 82, 86, 89, 93, 95, "…", 949, 994, 997, 997, 999], "ζ = 1/2": [-32, 9, 39, 40, 47, 48, 54, 56, 66, 73, 74, 82, 89, 94, 95, "…", 949, 991, 994, 996, 1004]}, "(0, 0, ζ)": {"ζ = 0": [-74, 0, 0, 0, 26, 46, 46, 58, 58, 72, 72, 94, 105, 105, 107, 109, 109, 113, 113, 113, 142, 142, 144, 144, 148, "…", 952, 970, 999, 1002, 1003], "ζ = 3/4*": [-71, -34, 31, 31, 43, 43, 57, 57, 63, 82, 82, 96, 99, 99, 105, 106, 106, 121, 121, 123, 126, 126, 142, "…", 947, 974, 992, 1004, 1007], "ζ = 3/2": [-61, -61, 39, 39, 39, 39, 76, 76, 76, 76, 99, 99, 104, 104, 104, 104, 114, 114, 114, 114, 120, 120, 136, 136, 153, 153, 153, 153, 156, 156, 169, 169, 178, 178, 178, 178, 193, 193, 193, 193, 211, 211, 233, 233, "…", 890, 890, 890, 890, 938, 938, 940, 940, 940, 940, 982, 982, 1007, 1007]}}, "density_of_states": {"bin_width_cm-1": 100, "percent_of_modes": [11, 22, 13, 19, 9, 2, 0, 0, 13, 8, 1], "percent_imaginary": 1.8}, "mean_frequency_cm-1": null, "zero_point_energy_meV_per_atom": null, "vibrational_entropy_J_per_K_mol_atoms": null, "isochoric_heat_capacity_J_per_K_mol_atoms": null}, "ground_state": {"method": "r²SCAN", "program": "our DFT code", "energy_above_hull_meV_per_atom": 0, "magnetic_order": "none"}, "notes_on_the_results": {"notes": ["There are imaginary modes at 4 of the 4 wavevectors that were calculated. The lowest calculated mode is 74i cm⁻¹ at Γ. It has 95% of its kinetic energy on O, and moves the atoms mostly perpendicular to c. O moves furthest. So the crystal would distort at 0 K, unless zero-point motion prevents it. Heat can make such a structure stable, which harmonic phonons can't show.", "The optical frequencies at Γ are without the shift of the longitudinal modes, which takes none above the highest.", "The sums over the modes don't count as values, since they need every mode to be real. With every imaginary mode, which is 1.8% of all, taken as a real one of the same size, the sums over the zone give a mean frequency of 386 cm⁻¹, a zero-point energy of 71.8 meV per atom, and at 298 K an entropy of 22.2 and a heat capacity of 18.4 J/(K·mol of atoms). The lowest gap in the spectrum runs from 263 to 281 cm⁻¹."]}, "run_times": {"this_property": ["Our DFT code, r²SCAN single point (36 atoms, 32 k-points): 28 s on 4 vCPUs (AMD EPYC).", "Our DFT code, r²SCAN single point, 85 runs: from 12 s (36 atoms, 32 k-points) to 44 s (72 atoms, 16 k-points) on 16 vCPUs (AMD EPYC), summing to 41 min.", "Our DFT code, r²SCAN DFPT permittivity and Born charges with their ground state (36 atoms, 25 k-points, further k-points of its own for the field's response): 31 s on 16 vCPUs (AMD EPYC).", "phonopy, phonon spectrum and thermal properties from given force constants (36 atoms): 11 s on 4 vCPUs (AMD EPYC).", "phonopy, phonon density of states from given force constants (36 atoms): 5 s on 4 vCPUs (AMD EPYC).", "phonopy, phonon dispersion from given force constants (36 atoms): 2 s on 4 vCPUs (AMD EPYC).", "Together these used 11 vCPU-hours."]}}